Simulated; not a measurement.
{"formula": "LaB4", "space_group": "P4/mbm", "property": "relaxed structure and ground state", "method": {"name": "BEEF-vdW", "program": "VASP 6.6.1", "in_general": "The crystal is relaxed with density functional theory in VASP, a plane-wave PAW code, using BEEF-vdW, a nonlocal van der Waals functional that was trained on molecules, solids and surfaces, with spin. DFT starts from a learned potential's guess (PET-MAD or PET-OMat) where that lies near the starting structure, and from the starting structure too where the guess goes far. A few collinear magnetic orders are tried wherever a moment survives, and the relaxation keeps the starting symmetry unless such an order lowers it. All this is at 0 K, for perfectly ordered crystals, without zero-point energy, spin–orbit coupling or a Hubbard U. VASP gives the energies, forces and stresses, and our own optimiser moves the atoms and the cell, with the stress corrected for the finite cutoff."}, "structure": {"cell": {"a": 7.314, "c": 4.187}, "sites": [["La", "4g", 0.1837, 0.6837, 0], ["B", "4e", 0, 0, 0.2056], ["B", "4h", 0.4113, 0.9113, 0.5], ["B", "8j", 0.0389, 0.1737, 0.5]], "relaxed_in": "BEEF-vdW", "starting_structure": "a measured one from the Crystallography Open Database", "before_relaxation": {"space_group": "P4/mbm", "cell": {"a": 7.324, "c": 4.181}, "sites": [["La", "4g", 0.1834, 0.6834, 0], ["B", "4e", 0, 0, 0.2088], ["B", "4h", 0.4116, 0.9116, 0.5], ["B", "8j", 0.0394, 0.1743, 0.5]]}}, "values": {"volume_Å3_per_atom": 11.2, "density_g_per_cm3": 5.4, "formation_energy_eV_per_atom": -0.569, "band_gap_eV": 0.0, "magnetic_order": "none"}, "measured": ["Measured at an unlisted temperature: a = 7.324 Å and c = 4.181 Å (Kato et al., Acta Crystallographica B, 1974; COD 2105437). The relaxed volume is 0.1% smaller. In the measured cell, the relaxed fractional coordinates put every atom within 0.02 Å of its measured place."], "notes_on_the_results": {"notes": ["Relaxed LaB₄: space group P4/mbm, 20 atoms in the primitive cell, 11.20 Å³ per atom, 5.40 g/cm³", "Neighbours: La has 18 B at 2.81 to 3.15 Å and 5 La (4 at 3.78 and 1 at 3.80 Å). B1 has 5 B (1 at 1.72 and 4 at 1.79 Å) and 4 La at 2.81 Å. B2 has 3 B (2 at 1.78 and 1 at 1.84 Å) and 6 La (4 at 2.97 and 2 at 3.15 Å). B3 has 5 B (1 at 1.78, 2 at 1.79 and 2 at 1.84 Å) and 4 La (2 at 2.85 and 2 at 2.92 Å).", "Formation energy: −0.569 eV per atom, from double hcp La (space group P6_3/mmc) and α-rhombohedral B (space group R-3m).", "Magnetism: no moments survive from a start with parallel spins.", "Band gap (BEEF-vdW): none, as the valence and conduction bands overlap, by at least 0.61 eV. The density of states at the Fermi level, averaged over about 0.1 eV, is 0.12 per eV per atom."]}, "run_times": {"this_calculation": ["VASP, BEEF-vdW single point, 2 runs (20 atoms): 58 s (24 k-points, spin-polarised, light settings) and 2.3 min (192 k-points) on 32 vCPUs.", "The learned potential PET-OMat, finite-difference Hessian to precondition DFT's relaxation (20 atoms): 12 s on 4 vCPUs (AMD EPYC).", "VASP, BEEF-vdW relaxation (20 atoms, 80 k-points, 4 steps): 3.1 min on 32 vCPUs (AMD EPYC).", "VASP, BEEF-vdW single point with band energies (20 atoms, 192 k-points, bands at 307 k-points): 5.6 min on 32 vCPUs (Intel Xeon).", "Together these used 6.4 vCPU-hours."]}}